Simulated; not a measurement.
{"formula": "TlMn2InBr8", "space_group": "C2/m", "property": "altermagnetism and spin splitting", "method": {"name": "r²SCAN+U+rVV10 (U = 1.7 eV on Mn)", "program": "dft", "known_error": "Its classing of a given order agreed with a second analysis for all 137 antiferromagnets in our tests, so it is as sure as the calculated order and structure."}, "notes": ["The values leave out spin–orbit coupling.", "The remaining notes are on the crystal's structure and ground state.", "In our tests on five chlorides and bromides, the gap in r²SCAN with a U was up to 1.5 eV too narrow.", "r²SCAN+U+rVV10 can choose the wrong magnetic order, or give one to a crystal that really has none."], "structure": {"cell": {"a": 10.701, "b": 7.624, "c": 9.412, "beta": 97.26}, "sites": [["Tl", "2a", 0, 0, 0], ["Mn", "4i", 0.3779, 0, 0.7249], ["In", "2c", 0, 0, 0.5], ["Br", "4i", 0.2452, 0, 0.4817], ["Br", "4i", 0.3094, 0, 0.961], ["Br", "8j", 0.0341, 0.244, 0.7105]], "relaxed_in": "r²SCAN+U+rVV10 (U = 1.7 eV on Mn)", "starting_structure": "a calculated one from the Alexandria database"}, "values": {"is_altermagnet": false, "largest_spin_moment_within_a_sphere_μB": 4.37}, "ground_state": {"method": "r²SCAN+U+rVV10", "program": "dft", "energy_above_hull_meV_per_atom": 95, "magnetic_order": "antiferromagnetic"}, "notes_on_the_results": {"notes": ["In the calculated order, spins are opposed in all of the Mn–Mn pairs at 5.25 Å and in all at 5.50 Å. The real crystal's pattern can be another.", "It isn't an altermagnet, since a translation takes one spin's atoms to the other's, which makes the two spins' bands the same at every k-point. None of the orders that were searched is one."]}}